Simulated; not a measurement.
{"formula": "Y2Au2In3", "space_group": "C2/m", "property": "Bader charges", "method": {"name": "r²SCAN, with Bader's analysis of the density", "program": "our DFT code", "known_error": "In our tests on over 100 crystals, our DFT code's and VASP's mean charges of an element differed by 0.01 e in the median, and by about 0.3 e at most, in perchlorates, where our DFT code's match a calculation with all the electrons."}, "notes": ["Sites are numbered by element in the order of the structure's list, and are given only where an element's atoms differ by 0.05 e or more.", "A Bader charge is not an oxidation state: in a salt it's usually smaller, and in an alloy it also counts how the atoms share the space.", "Our own script averages the atoms' charges, and gives any maximum of the density on a bond between two like atoms of a non-metal or metalloid to those atoms.", "Electrons between the atoms, as in an electride, count as an atom's unless the density has a maximum there.", "The values leave out spin–orbit coupling."], "values": {"mean_charges_e": {"Y": 1.7, "Au": -1.52, "In": -0.12}, "charges_of_unlike_sites_e": {"In1": -0.16, "In2": -0.1}, "mean_basin_volumes_Å3": {"Y": 16.9, "Au": 28.1, "In": 24.2}}, "structure": {"cell": {"a": 10.883, "b": 4.379, "c": 7.423, "beta": 113.08}, "sites": [["Y", "4i", 0.3544, 0, 0.2075], ["Au", "4i", 0.3366, 0, 0.7848], ["In", "2a", 0, 0, 0], ["In", "4i", 0.1114, 0, 0.4351]], "relaxed_in": "r²SCAN", "starting_structure": "a calculated one from the Alexandria database"}, "ground_state": {"method": "r²SCAN", "program": "our DFT code", "energy_above_hull_meV_per_atom": 75, "magnetic_order": "none"}, "run_times": {"this_property": ["Our DFT code, r²SCAN single point with Bader charges (7 atoms, 525 k-points): 28 s on 4 vCPUs (AMD EPYC)."]}}